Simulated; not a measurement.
{"step": "Ru(C6H6)(chd)* → Ru(C6H6)* + chd*", "abbreviations": {"chd": "1,3-cyclohexadiene, C6H8", "C6H6": "benzene, C6H6"}, "face": "RuAl(110)", "about": "Part of a network of reactions for the thermal atomic layer deposition of RuAl on itself. The slab was cut from the crystal at rev-vdW-DF2's lattice (a = 2.993 Å), and is 6.3 Å thick, with its lowest 50% of atoms held and Al and Ru outermost. In rev-vdW-DF2 its surface energy is 42% above that of the lowest face that was tried, (100), at chemical potentials midway between those of the film's equilibria with its two neighbouring solids. In rev-vdW-DF2's tests of this slab with Cl, CO and an adatom, a finer k-mesh than the energies' moved an energy of adsorption by up to 0.007 eV (0.4%), a wider cell (where the site was the same) by 0.01 eV (0.6%), and more held layers by 0.05 eV (2.7%), where the percentages are of those energies' mean size. The clean slab has no moment in rev-vdW-DF2, but r²SCAN+rVV10 has a magnetic state that is 1 meV an atom lower, which isn't used.", "method": "Plane-wave PAW DFT in our DFT code. rev-vdW-DF2 made the structures and vibrations, from starts that learned potentials proposed, and r²SCAN+rVV10, optB88-vdW and RPBE are single points on those structures. optB88-vdW is close kin to rev-vdW-DF2, so their agreement shows little, and RPBE has no dispersion, so it binds large fragments too weakly. A star marks what is adsorbed. Each fragment is alone in its cell on a clean face, where a film that grows is crowded and rough. Energies are electronic, with no zero-point energy unless they say so. The slab is Al56Ru56, with its lowest 56 atoms held, in a cell of 1.77 nm² by 27.5 Å, with a dipole correction. Its k-mesh is 2×2 shifted for structures and 3×3 shifted for energies, which are extrapolated from a Gaussian smearing of 0.2 eV. Each energy had a search for lower electronic states. rev-vdW-DF2's also tested for a magnet, and the other methods have spin only where it found one. Wavenumbers are with the slab held still, so by the reduced mass the stretch of a bond to one of its atoms is too low, by up to about half where that atom is much the lighter. Reactants and products are each at their lowest found, and apart, from runs that aren't among those timed here. For a metal complex that any cycle doses, a whole silane, H2, O2, O3 and N2O, that is only among the forms in which it lands from the gas. Free molecules and solids were relaxed in rev-vdW-DF2 too, in cells and meshes of their own, and each method has one cutoff for them and the slab. Atoms count as bonded within 1.22 times the sum of their covalent radii plus 0.1 Å, and hollows of different stacking aren't told apart.", "search": "The learned potential PET-MAD began 64 scans, and refined the lowest, which it also tried at 24 other places. Another learned potential climbed from 32 copies of the lowest tops. DFT tried 2 of the lowest paths, and a lower one may exist. Moves between sites and conformers are taken to be faster than the step. One calculator jumped between all these structures, which is the likely cause of any warning on its trajectory's energy.", "known_errors": ["Against 15 barriers of small molecules on Ru, Rh, Ir and NiAl, derived from measurements (three are those of functionals that match molecular beams, one of them RPBE), the mean absolute error was 0.41 eV (46% of the mean size) in rev-vdW-DF2, 0.50 (55%) in r²SCAN+rVV10, 0.35 (39%) in optB88-vdW and 0.16 (18%) in RPBE. On average rev-vdW-DF2 put the 7 from the gas 0.56 eV (77%) too low, the 5 splittings on the surface 0.29 eV (31%) too low and the 3 recombinations 0.28 eV (22%) too high. In rev-vdW-DF2, 29 differences between them of over 0.2 eV (0.87 on average) were 58% off, and 86% had the right sign. So rev-vdW-DF2 missed our pass mark (0.2 eV and 25%, with differences under 50% off and 85% right in sign). RPBE met it. Trends between faces are barely tested. No measured case had a halogen, a precursor or a large ligand, or was on Mo or a silicide.", "In all 26 whole reactions that were checked against tabulated enthalpies (of metal halides, carbonyls and RuO₄), all four methods put the way from the gaseous precursor to the film too far uphill, by a mean 1.6 to 1.9 eV a molecule (47% to 57% of the mean size). Their spread doesn't show this error, and how it's shared among the steps is unknown.", "A random 162 steps were searched again on PET-MAD alone, about three times as hard and from another seed. In rev-vdW-DF2 its top was over 0.1 eV lower (about 14% of a typical barrier) in 24, and that much higher in 11. Only 10 of the lower ones were converged saddles that lead to the products, and those were at most 0.5 eV lower.", "As a test of the program alone, VASP made r²SCAN+rVV10 single points on the same structures for 1099 steps of smaller fragments without spin. Its barriers differed from our DFT code's by a mean 0.004 eV (0.6% of their mean size), and by at most 0.03."], "outcome": "On the lowest proposed path DFT couldn't converge this step's saddle, so the barrier is only an estimate, which may be too high or too low. The top is no stationary point: DFT relaxed it with its reacting coordinates held where PET-MAD's path was highest, and with springs on any other bond within the adsorbate that was about to part. Its distances from the slab were held too, as a first relaxation slid away from that point or was otherwise unsound. ", "reaction_energy_eV": {"rev-vdW-DF2": -2.45, "r²SCAN+rVV10": -2.59, "optB88-vdW": -2.43, "RPBE": -1.93, "range": "0.66 eV, 28% of their mean size (0.16 eV without RPBE)", "signs": "agree"}, "in_rev-vdW-DF2": {"apart": {"Ru(C6H6)(chd)*": "C to 1 Ru (×4)", "Ru(C6H6)*": "Ru to 2 Al and 2 Ru", "chd*": "C to 1 Ru (×4)"}, "at_the_top": {"bonds_to_the_slab_Å": {"Ru1–Al(s)": [2.89], "C2–Ru(s)": [2.12], "C2–Al(s)": [2.41, 2.51], "C4–Ru(s)": [2.24], "C4–Al(s)": [2.32], "H5–Ru(s)": [1.73], "C14–Ru(s)": [2.2]}, "own_bonds_Å": {"Ru1–C2": 2.25, "Ru1–H3": 1.76, "C2–H3": 1.24, "Ru1–C4": 2.12, "C2–C4": 1.51, "Ru1–H5": 1.89, "C4–H5": 1.28, "C4–C6": 1.45, "C6–C8": 1.5, "C8–C11": 1.55, "C2–C14": 1.44, "C11–C14": 1.51, "Ru1–C16": 2.4, "Ru1–C18": 2.3, "C16–C18": 1.42, "Ru1–C20": 2.25, "C18–C20": 1.42, "Ru1–C22": 2.27, "C20–C22": 1.42, "Ru1–C24": 2.23, "C22–C24": 1.42, "Ru1–C26": 2.33, "C16–C26": 1.4, "C24–C26": 1.43}, "bader_charge_e": -0.52, "bader_charges_e": {"Ru1": 0.42, "C2": -0.41, "C4": -0.41, "C6": -0.07, "C8": 0.04, "C11": 0.04, "C14": -0.1, "C16": -0.04, "C18": -0.08, "C20": -0.08, "C22": -0.07, "C24": -0.09, "C26": -0.06}, "work_function_eV": {"clean": 4.91, "with_it": 3.68}, "d_band_centre_of_the_bonded_atoms_when_clean_eV": -0.83, "largest_move_of_a_slab_atom_Å": 0.21, "wavenumbers_cm-1": "41i 26i 33 40 79 98 111 121 165 178 202 237 255 275 289 364 373 383 460 489 531 554 573 581 607 617 678 745 755 775 789 799 834 861 863 894 905 908 915 939 965 974 982 986 1007 1031 1112 1123 1124 1130 1134 1169 1190 1198 1232 1298 1315 1316 1323 1355 1364 1370 1391 1418 1430 1458 1476 1495 1706 2594 2828 2942 2981 3020 3071 3078 3082 3087 3090 3095 3104"}}, "notes": ["Ru(C6H6)(chd)* is taken as it lands from the gas, with no full bond from its Ru to the slab. A form with one may be much lower, and may be the one in which it lands on another face.", "Whatever has over nine atoms other than H is in a wider cell than the rest. Each energy is taken against its own cell's clean slab.", "Another path has a saddle in rev-vdW-DF2, at +1.74 eV from this top.", "In RPBE the reactant lies above the free molecule at this structure, so that method's rates here mean little."], "run_times": ["a search for a fragment's poses with the learned potential PET-MAD (139 atoms): 1,033 s on 16 vCPUs (AMD EPYC).", "a search for a step's saddles with the learned potential PET-MAD (139 atoms): 8,717 s on 16 vCPUs (Intel Xeon).", "rev-vdW-DF2 search for a saddle and its ends in our DFT code, with the learned potential PET-MAD choosing the steps, 2 runs (139 atoms): 6,725 to 19,964 s each on 16 vCPUs (Intel Xeon).", "rev-vdW-DF2 relaxation of a slab in our DFT code (112 atoms): 59 s on 16 vCPUs (Intel Xeon).", "rev-vdW-DF2 single point on a slab in our DFT code, with a search for lower electronic states, 3 runs (112 to 139 atoms): 66 to 1,019 s each on 16 vCPUs (AMD EPYC, Intel Xeon).", "r²SCAN+rVV10 single point on a slab in our DFT code, with a search for lower electronic states, 2 runs (112 to 139 atoms): 235 to 496 s each on 16 vCPUs (AMD EPYC, Intel Xeon).", "optB88-vdW single point on a slab in our DFT code, with a search for lower electronic states, 2 runs (112 to 139 atoms): 105 to 145 s each on 16 vCPUs (AMD EPYC, Intel Xeon).", "RPBE single point on a slab in our DFT code, with a search for lower electronic states, 2 runs (112 to 139 atoms): 84 to 134 s each on 16 vCPUs (Intel Xeon).", "searches for saddles and their ends with a learned potential, and not DFT (139 atoms): 44 s on one shared H100.", "rev-vdW-DF2 relaxation of a held top in our DFT code, with the learned potential PET-MAD choosing the steps (139 atoms): 310 s on 16 vCPUs (Intel Xeon).", "rev-vdW-DF2 force constants of an adsorbate by finite differences in our DFT code, 5 runs (139 atoms): 1,390 to 3,948 s each on 16 vCPUs (Intel Xeon)."]}